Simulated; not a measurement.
{"formula": "Ba2Ni2Ge2N", "space_group": "C2/m", "property": "optical response and colour of a metal", "method": {"name": "r²SCAN", "program": "dft", "known_error": "In our tests on 21 metals, its reflectance near 633 nm missed the measured one by 4 percentage points in the median, but by 19 to 28 in copper, TiN and AuAl₂, and in an earlier test by 38 in VN."}, "notes": ["The spectrum is that of independent particles, without local fields or spin–orbit coupling. The free electrons' damping isn't calculated, but taken as 0.1 eV. The transitions between bands are smeared by 0.1 eV, and their lifetimes, which would smooth peaks and dips, are left out.", "A reflectance is a flat surface's at normal incidence, and the colour is that of its mirror reflection in daylight. They and ε are means over polarisations. The film is free-standing and has that mean ε, and the sunlight is AM1.5G. The sphere is far smaller than the wavelength, and a value for a range is a mean over photon energy.", "The lowest plasmon is taken as the first energy at which ε₁ rises through zero with an ε₂ under 2, or under 5 if that zero is sharp. The strongest peak of energy loss can lie far higher. Over 8 eV ε₁ often grazes zero, so the plasmon can be many eV wide, and another zero could have counted. Its energy hasn't been tested against measurement."], "values": {"unscreened_plasma_energy_of_free_electrons_eV": 3.2, "least_unscreened_plasma_energy_over_polarisations_eV": 1.66, "polarisation_of_plasmon_and_onset": "in the direction in which the crystal conducts best", "lowest_plasmon_eV": 11.46, "interband_onset_eV": null, "reflectance_percent": {"450 nm": 41, "550 nm": 45, "633 nm": 47, "650 nm": 48}, "permittivity_at_633_nm": {"ε1": 0.16, "ε2": 9.8}, "interband_ε2": {"0.5 eV": 50, "0.75 eV": 40, "1 eV": 27, "1.25 eV": 17, "1.5 eV": 12, "2 eV": 9.8, "3 eV": 7.7, "5 eV": 6.3}, "colour_CIELAB": {"L*": 73, "a*": 2, "b*": 5, "C*": 5}, "sunlight_absorbed_by_an_opaque_piece_percent": 49, "daylight_through_a_10_nm_film_percent": 43, "width_of_hyperbolic_range_eV": 0.24, "absorption_of_a_small_sphere_in_water_um2_per_um3": {"400 to 700 nm": 24, "700 to 1350 nm": 6.8}, "mean_interband_ε2_from_800_to_2500_nm": 28}, "structure": {"cell": {"a": 12.393, "b": 4.078, "c": 7.48, "beta": 126.9}, "sites": [["Ba", "4i", 0.4443, 0, 0.2005], ["Ni", "4i", 0.1656, 0, 0.2448], ["Ge", "4i", 0.2124, 0, 0.6044], ["N", "2a", 0, 0, 0]], "relaxed_in": "r²SCAN", "starting_structure": "a calculated one from the Alexandria database"}, "ground_state": {"method": "r²SCAN", "program": "dft", "energy_above_hull_meV_per_atom": 30, "magnetic_order": "none"}, "notes_on_the_results": {"notes": ["The free electrons' plasma energy is 3.20 eV (4.0 along b, 3.4 at 63° from c and 1.7 at 26° from a). The plasmon is given for light polarised in the direction in which the crystal conducts best. That polarisation's ε₁ first rises through zero at 2.54 eV, but with an ε₂ of 9.3 that is too damped to count as a plasmon. The lowest zero that is sharp, or has little loss, is the plasmon at 11.46 eV.", "Up to 8 eV, the mean ε₂ of the transitions between bands has a local peak of 50 at 0.5 eV. For light polarised in the direction in which the crystal conducts best, the ε₂ of the transitions between bands is already over 1 at 0.3 eV, the lowest energy that is looked at, so no onset is given. A clear window, in which it stays under 1 just above the plasmon, is looked for only where the plasmon lies under 5 eV.", "At 633 nm, by axis, ε is −7.3 + 8.9i at 60° from c, −0.38 + 12i along b and 8.2 + 8.5i at 24° from a. Depending on the polarisation, the reflectance runs from 34 to 62%, a contrast of 28 points.", "The absorption of a small sphere of it in water has no strong, clear peak between 0.5 and 5 eV, but rises to 57 μm² per μm³ by 5 eV. The sphere's plasmon needs ε₁ near −3.5 and a small ε₂.", "From 1.60 eV to 1.84 eV the crystal is hyperbolic: ε₁ is negative for one polarisation and positive for another, and in both larger in size than ε₂. The loss matters least at 1.77 eV, where ε is −11 + 9.4i at 60° from c and 7.9 + 7.1i at 23° from a. Its lower end is set by the positive ε₁, and just beyond it ε is 7.0 + 7.0i at 24° from a. Its upper end is set by the negative ε₁, and just beyond it ε is −8.8 + 8.9i at 60° from c."]}, "run_times": {"this_property": ["r²SCAN single point with independent-particle optics (7 atoms, 432 k-points, 216-point k-mesh for the optics, 110 bands, k·p interpolation between the k-points): 1.9 min on 4 vCPUs (AMD EPYC)."]}}